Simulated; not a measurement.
{"formula": "BaGaSbO5", "space_group": "C2/c", "property": "surface energy and band edges", "of": {"face": "(1 0 0)", "termination": "O, with O at 0.72 Å and BaGaSbO at 1.32 Å beneath it as cut"}, "method": {"name": "r²SCAN on a slab, with HSE06 for the band edges that are marked so", "program": "dft", "known_error": "In our tests on ten faces, ionisation energies were on average 0.4 eV off in HSE06 and 0.8 in r²SCAN, and up to 1.1 and 1.7 too low (MgO), and seven faces' affinities 0.3 and 0.4 eV off on average, and up to 0.9 and 1.2; the surface energy is untested."}, "notes": ["The band edges are the crystal's own, and leave out the face's states in the gap.", "The cut breaks 5.7 Ba–O (2.64 Å) and 5.7 Sb–O (2.03 Å) bonds per nm², for the two new faces together.", "The slab is bare and stoichiometric. A learned potential (PET-OMat) chose its cut and starting positions, from which r²SCAN relaxed it, with its middle held. A reconstruction may have been missed.", "The values leave out spin–orbit coupling.", "The remaining notes are on the crystal's structure and ground state.", "The gap in r²SCAN is typically 20 to 30% too narrow, by our tests."], "caution": "Some of these results are doubtful; see the notes after them.", "structure": {"cell": {"a": 7.058, "b": 9.5, "c": 7.449, "beta": 113.94}, "sites": [["Ba", "4e", 0, 0.3373, 0.25], ["Ga", "4e", 0, 0.6938, 0.25], ["Sb", "4a", 0, 0, 0], ["O", "4e", 0, 0.0626, 0.25], ["O", "8f", 0.0929, 0.1941, 0.5986], ["O", "8f", 0.2048, 0.4294, 0.9131]], "relaxed_in": "r²SCAN", "starting_structure": "a calculated one from the Alexandria database", "slab": {"atoms": 96, "thickness_A": 19.4, "surface_cell": {"a": 7.45, "b": 9.5, "gamma": 90.0}}}, "values": {"surface_energy_J_per_m2": 0.82, "ionisation_energy_eV": 6.68, "electron_affinity_eV": 4.0, "ionisation_energy_hse06_eV": 7.49, "electron_affinity_hse06_eV": 3.77, "gap_at_face_eV": 1.55, "filled_surface_states_above_valence_top_eV": 0.82, "empty_surface_states_below_conduction_bottom_eV": 0.31, "tensile_surface_stress_averaged_over_directions_N_per_m": 1.2, "outer_atoms_move_out_from_slab_middle_A": {"O": -0.27}}, "ground_state": {"method": "r²SCAN", "program": "dft", "energy_above_hull_meV_per_atom": 37, "magnetic_order": "none"}, "notes_on_the_results": {"notes": ["The surface stress isn't converged with thickness: a thinner slab gives 1.5 N/m."]}, "run_times": {"this_property": ["The learned potential PET-OMat, first guess at the structure, which DFT may not use (16 atoms): 11 s on 4 vCPUs (AMD EPYC).", "The learned potential PET-OMat, screening and relaxations of candidate slabs, 3 runs (at most 128 atoms): from 1.7 min (1 face) to 18 min (14 faces) on 16 vCPUs (AMD EPYC), summing to 21 min.", "r²SCAN relaxation in a fixed cell, 6 runs (cell with vacuum): from 29 s (32 atoms, 9 k-points, 6 steps) to 4.7 min (144 atoms, 4 k-points, 8 steps) on 16 vCPUs (Intel Xeon), summing to 11 min.", "r²SCAN single point, 8 runs (cell with vacuum): from 12 s (32 atoms, 12 k-points) to 1.8 min (144 atoms, 6 k-points) on 16 vCPUs (Intel Xeon), summing to 6.6 min.", "r²SCAN single point, 4 runs: from 26 s (16 atoms, 72 k-points) to 49 s (16 atoms, 84 k-points) on 4 vCPUs (Intel Xeon), summing to 2.5 min.", "r²SCAN single point with band energies, 3 runs (cell with vacuum): from 63 s (48 atoms, 12 k-points, bands at 29 k-points) to 4.4 min (144 atoms, 6 k-points, bands at 12 k-points) on 16 vCPUs (Intel Xeon), summing to 7.8 min.", "r²SCAN single point with band energies, 2 runs (16 atoms, 45 k-points, bands at 1 k-point): 14 to 15 s each on 4 vCPUs (Intel Xeon).", "HSE06 single point with band energies (16 atoms, 45 k-points, bands at 1 k-point): 28 s on 16 vCPUs (Intel Xeon).", "HSE06 single point, 3 runs (cell with vacuum): from 90 s (32 atoms, 6 k-points) to 2.8 min (96 atoms, 2 k-points) on 16 vCPUs (Intel Xeon), summing to 6.5 min.", "Together these used 14 vCPU-hours.", "These runs were for 3 cuts of its faces together."]}}